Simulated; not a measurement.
{"series": "Wet etching of Ga(OH)₂(H₂O)–OSi(OH)₃, with 3 further water molecules", "what_changes": "the etchant", "about": "These values are gathered from the members' own records, and the series may have further members that aren't given here. A pair of members is compared in the methods that have both. The methods disagree on it if two put it in opposite orders, each by more than any stated margin, and it's otherwise too close to tell if one is within that margin. Signs are counted likewise. A percentage is null where the mean size is within the margin. Agreement between methods doesn't show that they're right.", "quantities": [{"quantity": "the free-energy barrier at 25 °C, in kJ/mol, as the largest rise from the separate reactants, their complex or an intermediate", "methods_and_checks": ["Each cluster is a free molecule, whose name gives the bond that breaks after a dash, or as atoms 1 and 2 of its SMILES, and one step's rate isn't a film's etch rate. The functionals' values are def2-TZVPD single points by PySCF 2.15.1, in SMD water unless another continuum is named, on B3LYP-D4's structures, which a learned potential proposed, and with B3LYP-D4's vibrations. Any CCSD(T) is Psi4 1.11's DLPNO, with MP2's correction to the basis limit and ωB97M-V's solvation. The separate reactants are the cluster alone, and the etchant with its waters, each at 1 mol/L but for water, which is pure. Every method's barrier is along the path whose top is the lowest found by ωB97M-V, though it may start from a minimum beside that path, and every method's highest free energy is on that same path, which needn't be the lowest by the other methods. These calculations missed their check against measurements. ωB97M-V's barriers are 13 kJ/mol (17%) off on average for molecules in water, and order 49 of 53 clearly different pairs rightly, but its differences are about as far off as the measured ones are large. Against films' etch rates it's 27 kJ/mol (30%) off for Si, Ge and their compounds, and 44 (54%) too low for metals' oxides. It orders only 24 of 35 clear pairs of films rightly, and wrongly makes nitride faster than silica in dilute HF, and Ge slower than Si in H₂O₂.", "A metal starts with at most four neighbours here, fewer than it has in many solids, and so may react far more easily than its film. Its levels include its uptake of water, which is taken to be fast, so they aren't like for like with a nonmetal's. It can take up only the case's own few waters, which it shares with any second metal, so it may still have too few.", {"for": ["OH⁻", "H₃O⁺ (hydrolysis)"], "about": "Water's own path also runs in such a bath, so a barrier above water's doesn't mean that this etchant slows the step."}, {"for": ["HF with H₃O⁺", "HCl"], "about": "The etchant's parts start together, and the cost of bringing them together from a dilute bath is left out."}], "members": [{"member": "water", "note": "Hydrolysis. Its record lists a doubt.", "ωB97M-V": 32.8, "PBE0-D3(BJ)": 33.3, "r²SCAN-D4": 32.6, "LC-ωPBE-D3(BJ)": 33.0, "ωB97M-V in C-PCM": 33.4}, {"member": "OH⁻", "note": "Hydrolysis.", "ωB97M-V": 67.1, "PBE0-D3(BJ)": 61.1, "r²SCAN-D4": 49.2, "LC-ωPBE-D3(BJ)": 63.5, "ωB97M-V in C-PCM": 63.7}, {"member": "H₃O⁺ (hydrolysis)", "note": "Hydrolysis.", "ωB97M-V": 36.6, "PBE0-D3(BJ)": 21.2, "r²SCAN-D4": 30.5, "LC-ωPBE-D3(BJ)": 28.6, "ωB97M-V in C-PCM": 43.8}, {"member": "HF", "note": "Binding first.", "ωB97M-V": 29.9, "PBE0-D3(BJ)": 36.4, "r²SCAN-D4": 30.8, "LC-ωPBE-D3(BJ)": 33.8, "ωB97M-V in C-PCM": 38.1}, {"member": "F⁻", "note": "Binding first.", "ωB97M-V": 54.1, "PBE0-D3(BJ)": 51.1, "r²SCAN-D4": 38.3, "LC-ωPBE-D3(BJ)": 52.1, "ωB97M-V in C-PCM": 53.7}, {"member": "HF₂⁻", "note": "Binding first.", "ωB97M-V": 34.0, "PBE0-D3(BJ)": 37.0, "r²SCAN-D4": 34.7, "LC-ωPBE-D3(BJ)": 34.5, "ωB97M-V in C-PCM": 36.1}, {"member": "HF with H₃O⁺", "note": "Binding first. Its zero leaves out the coming together of HF and H₃O⁺ from a dilute bath, whose free energy is +21 kJ/mol by ωB97M-V at 1 mol/L, from three waters round each.", "ωB97M-V": 45.9, "PBE0-D3(BJ)": 42.1, "r²SCAN-D4": 45.2, "LC-ωPBE-D3(BJ)": 45.2, "ωB97M-V in C-PCM": 61.8}, {"member": "H₃PO₄", "note": "Binding first.", "ωB97M-V": 30.6, "PBE0-D3(BJ)": 22.4, "r²SCAN-D4": 28.4, "LC-ωPBE-D3(BJ)": 25.4, "ωB97M-V in C-PCM": 35.0}, {"member": "HCl", "note": "Binding first. Its zero leaves out the coming together of Cl⁻ and H₃O⁺ from a dilute bath, whose free energy is +22 kJ/mol by ωB97M-V at 1 mol/L, from three waters round each.", "ωB97M-V": 30.2, "PBE0-D3(BJ)": 34.3, "r²SCAN-D4": 30.4, "LC-ωPBE-D3(BJ)": 31.4, "ωB97M-V in C-PCM": 29.8}, {"member": "H₂O₂, keeping its O–O bond", "note": "Binding first.", "ωB97M-V": 45.8, "PBE0-D3(BJ)": 53.4, "r²SCAN-D4": 45.6, "LC-ωPBE-D3(BJ)": 52.7, "ωB97M-V in C-PCM": 40.4}], "agreement": {"margin": 4.0, "all methods": {"on_each_member's_sign": {"agree": 10, "disagree": 0}, "on_each_pair's_order": {"agree": 22, "disagree": 8, "too_close_to_tell": 15}}, "PBE0-D3(BJ) against ωB97M-V": {"on_each_member's_sign": {"agree": 10, "disagree": 0}, "on_each_pair's_order": {"agree": 28, "disagree": 2, "too_close_to_tell": 15}, "mean_difference": -1.47, "mean_absolute_difference_as_percent_of_the_mean_size": 14.3, "mean_absolute_difference_in_changes_between_members_as_percent_of_their_mean_size": 62.0}, "r²SCAN-D4 against ωB97M-V": {"on_each_member's_sign": {"agree": 10, "disagree": 0}, "on_each_pair's_order": {"agree": 24, "disagree": 2, "too_close_to_tell": 19}, "mean_difference": -4.13, "mean_absolute_difference_as_percent_of_the_mean_size": 11.0, "mean_absolute_difference_in_changes_between_members_as_percent_of_their_mean_size": 52.0}, "LC-ωPBE-D3(BJ) against ωB97M-V": {"on_each_member's_sign": {"agree": 10, "disagree": 0}, "on_each_pair's_order": {"agree": 28, "disagree": 1, "too_close_to_tell": 16}, "mean_difference": -0.68, "mean_absolute_difference_as_percent_of_the_mean_size": 7.9, "mean_absolute_difference_in_changes_between_members_as_percent_of_their_mean_size": 37.1}, "ωB97M-V in C-PCM against ωB97M-V": {"on_each_member's_sign": {"agree": 10, "disagree": 0}, "on_each_pair's_order": {"agree": 28, "disagree": 1, "too_close_to_tell": 16}, "mean_difference": 2.88, "mean_absolute_difference_as_percent_of_the_mean_size": 11.8, "mean_absolute_difference_in_changes_between_members_as_percent_of_their_mean_size": 52.7}}}, {"quantity": "the path's highest free energy above the separate reactants at 25 °C, in kJ/mol", "methods_and_checks": ["Each cluster is a free molecule, whose name gives the bond that breaks after a dash, or as atoms 1 and 2 of its SMILES, and one step's rate isn't a film's etch rate. The functionals' values are def2-TZVPD single points by PySCF 2.15.1, in SMD water unless another continuum is named, on B3LYP-D4's structures, which a learned potential proposed, and with B3LYP-D4's vibrations. Any CCSD(T) is Psi4 1.11's DLPNO, with MP2's correction to the basis limit and ωB97M-V's solvation. The separate reactants are the cluster alone, and the etchant with its waters, each at 1 mol/L but for water, which is pure. Every method's barrier is along the path whose top is the lowest found by ωB97M-V, though it may start from a minimum beside that path, and every method's highest free energy is on that same path, which needn't be the lowest by the other methods. These calculations missed their check against measurements. ωB97M-V's barriers are 13 kJ/mol (17%) off on average for molecules in water, and order 49 of 53 clearly different pairs rightly, but its differences are about as far off as the measured ones are large. Against films' etch rates it's 27 kJ/mol (30%) off for Si, Ge and their compounds, and 44 (54%) too low for metals' oxides. It orders only 24 of 35 clear pairs of films rightly, and wrongly makes nitride faster than silica in dilute HF, and Ge slower than Si in H₂O₂.", "A metal starts with at most four neighbours here, fewer than it has in many solids, and so may react far more easily than its film. Its levels include its uptake of water, which is taken to be fast, so they aren't like for like with a nonmetal's. It can take up only the case's own few waters, which it shares with any second metal, so it may still have too few.", {"for": ["OH⁻", "H₃O⁺ (hydrolysis)"], "about": "Water's own path also runs in such a bath, so a barrier above water's doesn't mean that this etchant slows the step."}, {"for": ["HF with H₃O⁺", "HCl"], "about": "The etchant's parts start together, and the cost of bringing them together from a dilute bath is left out."}], "members": [{"member": "water", "ωB97M-V": 16.7, "PBE0-D3(BJ)": 9.1, "r²SCAN-D4": 5.3, "LC-ωPBE-D3(BJ)": 16.8, "ωB97M-V in C-PCM": 16.6}, {"member": "OH⁻", "ωB97M-V": -4.6, "PBE0-D3(BJ)": -10.2, "r²SCAN-D4": -28.6, "LC-ωPBE-D3(BJ)": -0.6, "ωB97M-V in C-PCM": -23.7}, {"member": "H₃O⁺ (hydrolysis)", "ωB97M-V": 22.2, "PBE0-D3(BJ)": 18.9, "r²SCAN-D4": 14.6, "LC-ωPBE-D3(BJ)": 27.2, "ωB97M-V in C-PCM": 15.9}, {"member": "HF", "ωB97M-V": 14.0, "PBE0-D3(BJ)": 9.6, "r²SCAN-D4": 2.1, "LC-ωPBE-D3(BJ)": 15.5, "ωB97M-V in C-PCM": 18.1}, {"member": "F⁻", "ωB97M-V": 23.5, "PBE0-D3(BJ)": 16.1, "r²SCAN-D4": -1.4, "LC-ωPBE-D3(BJ)": 27.9, "ωB97M-V in C-PCM": 3.7}, {"member": "HF₂⁻", "ωB97M-V": 17.7, "PBE0-D3(BJ)": 9.5, "r²SCAN-D4": -4.2, "LC-ωPBE-D3(BJ)": 21.4, "ωB97M-V in C-PCM": 9.1}, {"member": "HF with H₃O⁺", "ωB97M-V": -9.6, "PBE0-D3(BJ)": -7.3, "r²SCAN-D4": -8.2, "LC-ωPBE-D3(BJ)": -2.4, "ωB97M-V in C-PCM": -11.5}, {"member": "H₃PO₄", "ωB97M-V": 2.0, "PBE0-D3(BJ)": -3.0, "r²SCAN-D4": -10.7, "LC-ωPBE-D3(BJ)": 3.1, "ωB97M-V in C-PCM": 4.7}, {"member": "HCl", "ωB97M-V": -20.3, "PBE0-D3(BJ)": -20.8, "r²SCAN-D4": -21.9, "LC-ωPBE-D3(BJ)": -18.5, "ωB97M-V in C-PCM": -29.7}, {"member": "H₂O₂, keeping its O–O bond", "ωB97M-V": 37.2, "PBE0-D3(BJ)": 36.2, "r²SCAN-D4": 22.9, "LC-ωPBE-D3(BJ)": 45.7, "ωB97M-V in C-PCM": 32.6}], "agreement": {"margin": 4.0, "all methods": {"on_each_member's_sign": {"agree": 4, "disagree": 2, "too_close_to_tell": 4}, "on_each_pair's_order": {"agree": 30, "disagree": 7, "too_close_to_tell": 8}}, "PBE0-D3(BJ) against ωB97M-V": {"on_each_member's_sign": {"agree": 9, "disagree": 0, "too_close_to_tell": 1}, "on_each_pair's_order": {"agree": 40, "disagree": 0, "too_close_to_tell": 5}, "mean_difference": -4.07, "mean_absolute_difference_as_percent_of_the_mean_size": 27.0, "mean_absolute_difference_in_changes_between_members_as_percent_of_their_mean_size": 19.7}, "r²SCAN-D4 against ωB97M-V": {"on_each_member's_sign": {"agree": 6, "disagree": 1, "too_close_to_tell": 3}, "on_each_pair's_order": {"agree": 34, "disagree": 3, "too_close_to_tell": 8}, "mean_difference": -12.9, "mean_absolute_difference_as_percent_of_the_mean_size": 78.5, "mean_absolute_difference_in_changes_between_members_as_percent_of_their_mean_size": 50.9}, "LC-ωPBE-D3(BJ) against ωB97M-V": {"on_each_member's_sign": {"agree": 7, "disagree": 0, "too_close_to_tell": 3}, "on_each_pair's_order": {"agree": 39, "disagree": 0, "too_close_to_tell": 6}, "mean_difference": 3.73, "mean_absolute_difference_as_percent_of_the_mean_size": 22.2, "mean_absolute_difference_in_changes_between_members_as_percent_of_their_mean_size": 15.4}, "ωB97M-V in C-PCM against ωB97M-V": {"on_each_member's_sign": {"agree": 8, "disagree": 0, "too_close_to_tell": 2}, "on_each_pair's_order": {"agree": 34, "disagree": 4, "too_close_to_tell": 7}, "mean_difference": -6.3, "mean_absolute_difference_as_percent_of_the_mean_size": 45.6, "mean_absolute_difference_in_changes_between_members_as_percent_of_their_mean_size": 46.7}}}, {"quantity": "the free energy of the whole reaction with the neutral reagent, between separate molecules with no explicit water at 25 °C, in kJ/mol", "methods_and_checks": ["Each cluster is a free molecule, whose name gives the bond that breaks after a dash, or as atoms 1 and 2 of its SMILES, and one step's rate isn't a film's etch rate. The functionals' values are def2-TZVPD single points by PySCF 2.15.1, in SMD water unless another continuum is named, on B3LYP-D4's structures, which a learned potential proposed, and with B3LYP-D4's vibrations. Any CCSD(T) is Psi4 1.11's DLPNO, with MP2's correction to the basis limit and ωB97M-V's solvation. The separate reactants are the cluster alone, and the etchant with its waters, each at 1 mol/L but for water, which is pure.", "Against eight measured equilibria, ωB97M-V's net reactions are 28 kJ/mol (109%) too favourable for the four in which HF replaces a borate's OH, and 6 (47%) off on average for the rest.", {"for": ["HF"], "about": "Against the NBS tables (Wagman et al., J. Phys. Chem. Ref. Data 11, Suppl. 2, 1982), ωB97M-V in SMD hydrates a lone HF 14 kJ/mol (43%) too weakly, and a water 4 kJ/mol (16%) too strongly, which by itself makes the side with HF too high."}], "members": [{"member": "water", "ωB97M-V": 10.3, "PBE0-D3(BJ)": 12.4, "r²SCAN-D4": 11.9, "LC-ωPBE-D3(BJ)": 12.1, "CCSD(T)": 10.4, "ωB97M-V in C-PCM": 16.5}, {"member": "HF", "ωB97M-V": -30.7, "PBE0-D3(BJ)": -27.7, "r²SCAN-D4": -30.7, "LC-ωPBE-D3(BJ)": -29.7, "CCSD(T)": -27.5, "ωB97M-V in C-PCM": -22.4}, {"member": "H₃PO₄", "ωB97M-V": -25.1, "PBE0-D3(BJ)": -26.4, "r²SCAN-D4": -25.4, "LC-ωPBE-D3(BJ)": -26.1, "CCSD(T)": -24.0, "ωB97M-V in C-PCM": -23.8}, {"member": "HCl", "ωB97M-V": -53.7, "PBE0-D3(BJ)": -55.8, "r²SCAN-D4": -52.5, "LC-ωPBE-D3(BJ)": -51.0, "CCSD(T)": -52.5, "ωB97M-V in C-PCM": -45.1}, {"member": "H₂O₂, keeping its O–O bond", "ωB97M-V": 21.2, "PBE0-D3(BJ)": 24.6, "r²SCAN-D4": 20.6, "LC-ωPBE-D3(BJ)": 24.8, "CCSD(T)": 20.1, "ωB97M-V in C-PCM": 28.0}], "agreement": {"margin": 4.0, "all methods": {"on_each_member's_sign": {"agree": 5, "disagree": 0}, "on_each_pair's_order": {"agree": 9, "disagree": 0, "too_close_to_tell": 1}}, "PBE0-D3(BJ) against ωB97M-V": {"on_each_member's_sign": {"agree": 5, "disagree": 0}, "on_each_pair's_order": {"agree": 9, "disagree": 0, "too_close_to_tell": 1}, "mean_difference": 1.02, "mean_absolute_difference_as_percent_of_the_mean_size": 8.4, "mean_absolute_difference_in_changes_between_members_as_percent_of_their_mean_size": 8.0}, "r²SCAN-D4 against ωB97M-V": {"on_each_member's_sign": {"agree": 5, "disagree": 0}, "on_each_pair's_order": {"agree": 10, "disagree": 0}, "mean_difference": 0.38, "mean_absolute_difference_as_percent_of_the_mean_size": 2.6, "mean_absolute_difference_in_changes_between_members_as_percent_of_their_mean_size": 3.1}, "LC-ωPBE-D3(BJ) against ωB97M-V": {"on_each_member's_sign": {"agree": 5, "disagree": 0}, "on_each_pair's_order": {"agree": 9, "disagree": 0, "too_close_to_tell": 1}, "mean_difference": 1.62, "mean_absolute_difference_as_percent_of_the_mean_size": 7.2, "mean_absolute_difference_in_changes_between_members_as_percent_of_their_mean_size": 5.7}, "CCSD(T) against ωB97M-V": {"on_each_member's_sign": {"agree": 5, "disagree": 0}, "on_each_pair's_order": {"agree": 9, "disagree": 0, "too_close_to_tell": 1}, "mean_difference": 0.9, "mean_absolute_difference_as_percent_of_the_mean_size": 4.8, "mean_absolute_difference_in_changes_between_members_as_percent_of_their_mean_size": 5.1}, "ωB97M-V in C-PCM against ωB97M-V": {"on_each_member's_sign": {"agree": 5, "disagree": 0}, "on_each_pair's_order": {"agree": 9, "disagree": 0, "too_close_to_tell": 1}, "mean_difference": 6.24, "mean_absolute_difference_as_percent_of_the_mean_size": 22.1, "mean_absolute_difference_in_changes_between_members_as_percent_of_their_mean_size": 8.8}}}]}